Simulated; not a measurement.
{"formula": "La5In2Sb", "space_group": "I4/mcm", "property": "plasma frequency and Fermi velocity", "method": {"name": "r²SCAN", "program": "The DFT code and BoltzTraP2 26.3.1", "known_error": "In our tests on 28 metals, its plasma frequencies missed the measured ones by 13% in the median and were mostly too high, most of all in the magnets Fe and FeSn, at 1.7 and 2.6 times the measured."}, "notes": ["BoltzTraP2 interpolated the bands from 726 irreducible k-points. The sums over the Fermi surface are at 300 K, without spin–orbit coupling. The plasma frequency is Drude's, unscreened. All electrons are taken to have one mean free path λ, which isn't calculated. Correlations that make electrons heavier are left out.", "These are the figures of the magnetic order that is given, and can change much with that order."], "caution": "The crystal's structure or ground state is in some doubt; see the notes after the results.", "values": {"plasma_frequency_eV": 1.78, "rms_fermi_velocity_1e5_m_per_s": 2.06, "resistivity_times_mean_free_path_1e-16_ohm_m2": 34.8, "lowest_plasma_frequency_eV": 1.53, "highest_plasma_frequency_eV": 2.2, "resistivity_times_mean_free_path_along_best_axis_1e-16_ohm_m2": 24.6, "resistivity_times_mean_free_path_along_worst_axis_1e-16_ohm_m2": 43.8, "spin_polarisation_of_current_percent": -13}, "structure": {"cell": {"a": 8.827, "c": 13.465}, "sites": [["La", "4c", 0, 0, 0], ["La", "16l", 0.1678, 0.6678, 0.1539], ["In", "8h", 0.3722, 0.8722, 0], ["Sb", "4a", 0, 0, 0.25]], "relaxed_in": "r²SCAN", "starting_structure": "a calculated one from the Alexandria database"}, "ground_state": {"method": "r²SCAN", "program": "dft", "energy_above_hull_meV_per_atom": 27, "magnetic_order": "ferromagnetic"}, "notes_on_the_results": {"notes": ["The plasma frequency is 1.53 eV in the ab plane and 2.20 along c, with a root mean square of 1.78.", "The resistivity times λ is 43.8 × 10⁻¹⁶ Ω m² in the ab plane and 24.6 along c, with a harmonic mean of 34.8.", "The mean plasma frequency is 1.18 eV for the majority spin and 1.34 eV for the minority spin, which add in squares. In these sums the two spins have 0.53 and 0.41 states per eV and atom, with root-mean-square velocities of 1.81 and 2.33 × 10⁵ m/s. With one relaxation time, the current's spin polarisation is 13%, in favour of the minority spin.", "The remaining notes are on the crystal's structure and ground state.", "DFT often gives a metal weak moments that the real one lacks, so this one's may not be real."]}, "run_times": {"this_property": ["r²SCAN single point with band energies, 10 runs (16 atoms, 200 k-points, spin-polarised): from 59 s (bands at 22 k-points) to 3.1 min (bands at 363 k-points) on 16 vCPUs (AMD EPYC), summing to 24 min.", "BoltzTraP2, band interpolation and Boltzmann transport, 5 runs (16 atoms): from 4 s (23 bands, 22 irreducible k-points) to 12 s (23 bands, 726 irreducible k-points) on 4 vCPUs (AMD EPYC), summing to 30 s.", "Together these used 6.4 vCPU-hours."]}}